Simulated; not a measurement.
{"formula": "MnGeSe3", "space_group": "P2_1/m", "property": "lattice thermal conductivity", "of": {"temperature_K": 600}, "method": {"name": "the phonons' Boltzmann equation with three-phonon, four-phonon and isotope scattering but none by electrons or spins, and wave-like tunnelling between branches, on forces from r²SCAN+rVV10", "program": "The DFT code, phono3py 4.13 and FourPhonon 1.3, with our own scripts for the force constants", "known_error": "In our tests near 300 K, some in PBEsol, crystals that were too anharmonic for this method or had imaginary modes came out at 0.3 to 4 times the measured value."}, "notes": ["The crystal is taken as perfectly ordered, and any mixing of its elements on one kind of site, as in a solid solution, would usually lower the conductivity, and greatly if their masses differ widely.", "The forces are those of the ferromagnetic state that was calculated, at 0 K. Heat that the spins carry is left out, and so is their scattering of phonons. That scattering would lower the lattice's part, above all where the spins are disordered. In r²SCAN+rVV10 the crystal has no gap, or one of under 0.1 eV. Heat that electrons carry, which is most of a good metal's, is left out, and so is their scattering of phonons. In our test, InAs, InSb and black phosphorus, whose calculated gaps are under 0.1 eV, came within 13% of their measured conductivities. Cu, TiC and θ-TaN came within 15% of the lattice's part in published calculations that have that scattering, but W was 4 times as high. Al was about 2 to 3.5 times as high as published even without it. TiN, HfN, TaC and NbC, which were checked for their high values, were 4 to 9 times as high as published lattice parts.", "An element's sites are numbered in the order in which the structure lists them.", "The supercells' electrons are smeared by 0.2 eV, which weakens any anomaly that comes from the Fermi surface.", "Wavevectors q are in the reciprocal axes of the conventional cell.", "The remaining notes are on the crystal's structure and ground state.", "Without a U, r²SCAN+rVV10 can turn an insulating sulfide or selenide with moments into a metal, as r²SCAN did GaV₄S₈ in our tests, though most such metals had no gap in HSE06 either.", "r²SCAN+rVV10 can give a metal moments that are too large, or that the real one lacks, and can choose the wrong order."], "caution": "Some of these results are doubtful; see the notes after them.", "values": {"conductivity_W_per_m_K": null}, "structure": {"cell": {"a": 6.471, "b": 3.654, "c": 9.207, "beta": 89.86}, "sites": [["Mn", "2e", 0.0768, 0.25, 0.3262], ["Ge", "2e", 0.425, 0.25, 0.6979], ["Se", "2e", 0.0823, 0.25, 0.825], ["Se", "2e", 0.3978, 0.25, 0.1648], ["Se", "2e", 0.7719, 0.25, 0.5097]], "relaxed_in": "r²SCAN+rVV10", "starting_structure": "a calculated one from the Alexandria database"}, "ground_state": {"method": "r²SCAN+rVV10", "program": "dft", "energy_above_hull_meV_per_atom": 63, "magnetic_order": "ferromagnetic"}, "notes_on_the_results": {"notes": ["The conductivity isn't settled, since in displacements as large as thermal motion's at 600 K the cubic forces are 31.3% of the harmonic ones, and we trust force constants of the lattice at rest only up to 30%. Its phonons' widths are on average 5.2% of their frequencies. The fitted force constants give no imaginary phonon.", "The solution itself came to 1.24 W/(m K), as a mean over directions. That and the figures below may be far off, and count as no values. In our tests, crystals that were too anharmonic mostly came out at 0.4 to 0.9 times their measured conductivities, but CuI at 4 times. The force constants were fitted to the forces in 142 randomly displaced supercells, without the long-range forces of Born charges, which need a gap.", "By direction, the solution came to 1.43 W/(m K) along a, 1.89 along b and 0.40 along c. The lowest isn't settled, since much of it is tunnelling between modes, which this method overestimates across weakly bound layers or chains.", "The heat capacity is 1.88 MJ/(m³ K). In displacements as large as classical thermal motion's, the cubic forces are 31% of the harmonic ones. The strongest bonds set that figure, which says little of a loosely held atom. Over all the modes, most of which carry little heat, the phonons' widths are on average 5.2% of their frequencies, and would be 3.3% without four-phonon scattering. Four-phonon collisions make 17% of the scattering of those that carry the heat.", "Half of the heat is carried by phonons below 39 cm⁻¹, and nine tenths below 93, in a spectrum that reaches 258 and whose widest gap runs from 145 to 171. Half is carried by free paths of over 9.2 nm, in modes that hold 1.3% of the heat capacity. Half is carried by phonons that are faster than 2.0 km/s, and half by those that live longer than 3.7 ps. These medians follow whichever modes still carry the heat, so more scattering can raise them.", "By frequency, in steps of 20 cm⁻¹ from zero, the shares of the heat are 16, 34, 18, 15, 8 and 4%, with 4% above 120. By branch, counted from the lowest at each wavevector, the first 6 carry 25, 24, 27, 4, 3 and 2%, and the other 24 together 15%.", "These are the 8 modes with the largest shares of the heat on this mesh of 945 wavevectors, each with its number of equivalent wavevectors, its frequency, speed and lifetime, and their joint share: branch 3 at q = (0, 0, 1/7), ×2, 14 cm⁻¹, 2.7 km/s, 56 ps, 2.5%; branch 3 at q = (0, 1/15, 1/7), ×4, 28 cm⁻¹, 4.0 km/s, 11 ps, 2.3%; branch 3 at q = (0, 1/15, 0), ×2, 27 cm⁻¹, 4.2 km/s, 13 ps, 1.9%; branch 3 at q = (1/9, 1/15, 0), ×4, 36 cm⁻¹, 4.1 km/s, 8.3 ps, 1.8%; branch 3 at q = (1/9, 0, 0), ×2, 25 cm⁻¹, 4.2 km/s, 11 ps, 1.4%; branch 1 at q = (0, 1/15, 1/7), ×4, 15 cm⁻¹, 2.0 km/s, 27 ps, 1.4%; branch 3 at q = (1/9, 1/15, −1/7), ×4, 37 cm⁻¹, 4.0 km/s, 8.0 ps, 1.4%; branch 3 at q = (1/9, 1/15, 1/7), ×4, 36 cm⁻¹, 3.9 km/s, 7.2 ps, 1.2%. The modes nearest Γ also stand for the longer waves that the mesh misses, so their shares, and those of the lowest frequencies, depend on the mesh. The four-phonon rates are sampled at random, so the lifetime and share of a mode that is scattered mostly that way can be far off.", "It would be 23% higher without four-phonon scattering, the same with one isotope of each element, and 2% lower by relaxation times, which treat every collision as resisting the flow. Tunnelling between modes gives 16% of it, or 0.20 W/(m K), which is left out of the shares of the heat above. Our own correction for the longest sound waves, which phono3py's mesh samples poorly, gives 9% of the conductivity. In grains of 100 nm, whose walls scatter every phonon, it is 1.07 W/(m K), or 86% as much. That includes 0.20 W/(m K) of tunnelling, which was calculated again with the walls' scattering added to the modes' widths. Of the heat in those grains, tunnelling aside, half is carried below 48 cm⁻¹ and nine tenths below 101, and the lowest three branches carry 71%. Tunnelling isn't calculated again for the mean values without four-phonon scattering and with one isotope of each element, but is held at 0.20 W/(m K).", "By the fitted force constants, the lowest optical mode at Γ is 51 cm⁻¹, moving the atoms mostly along b, with 51% of its kinetic energy on Se (38% on Se2 and 12% on Se1) and 45% on Ge; and the lowest mode of the waves that double the cell, at q = (0, 0, 1/2), is 13 cm⁻¹, moving the atoms mostly along b, with 66% of its kinetic energy on Se (23% on Se3 and 22% on Se1), 19% on Ge and 16% on Mn. Under 40 cm⁻¹ the fit can be off by tens of cm⁻¹, and can hide a weak instability. A mode can be low because its atoms are heavy, so these shares needn't show which atom is held most loosely.", "At 600 K its phonons are strongly damped. Heat then also shifts their frequencies, which is left out, and can change the value by a third or more.", "A separate calculation of its harmonic spectrum, by frozen waves, found no imaginary mode at its own wavevectors."]}, "run_times": {"this_property": ["Drawing of randomly displaced supercells: 2 s on 4 vCPUs (AMD EPYC).", "r²SCAN+rVV10 single point, 146 runs (spin-polarised): from 23 s (30 atoms, 36 k-points) to 2.2 min (50 atoms, 18 k-points) on 16 vCPUs, summing to 2.8 h.", "phono3py and FourPhonon, phonon Boltzmann transport with three-phonon scattering and randomly sampled four-phonon processes, after a fit of force constants to given forces (10 atoms, 945 three-phonon q-points): 6.1 min on 16 vCPUs (AMD EPYC).", "Together these used 46 vCPU-hours."]}}